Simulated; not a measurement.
{"formula": "VWMo", "space_group": "I4mm", "property": "optical response and colour of a metal", "method": {"name": "r²SCAN", "program": "dft", "known_error": "In our tests on 21 metals, its reflectance near 633 nm missed the measured one by 4 percentage points in the median, but by 19 to 28 in copper, TiN and AuAl₂, and in an earlier test by 38 in VN."}, "notes": ["The spectrum is that of independent particles, without local fields or spin–orbit coupling. The free electrons' damping isn't calculated, but taken as 0.1 eV. The transitions between bands are smeared by 0.1 eV, and their lifetimes, which would smooth peaks and dips, are left out.", "A reflectance is a flat surface's at normal incidence, and the colour is that of its mirror reflection in daylight. They and ε are means over polarisations. The film is free-standing and has that mean ε, and the sunlight is AM1.5G. The sphere is far smaller than the wavelength, and a value for a range is a mean over photon energy.", "The lowest plasmon is taken as the first energy at which ε₁ rises through zero with an ε₂ under 2, or under 5 if that zero is sharp. The strongest peak of energy loss can lie far higher. Over 8 eV ε₁ often grazes zero, so the plasmon can be many eV wide, and another zero could have counted. Its energy hasn't been tested against measurement."], "structure": {"cell": {"a": 3.098, "c": 9.276}, "sites": [["V", "2a", 0, 0, 0], ["W", "2a", 0, 0, 0.3335], ["Mo", "2a", 0, 0, 0.6639]], "relaxed_in": "r²SCAN", "starting_structure": "a calculated one from the Open Quantum Materials Database"}, "values": {"unscreened_plasma_energy_of_free_electrons_eV": 6.9, "least_unscreened_plasma_energy_over_polarisations_eV": 6.64, "polarisation_of_plasmon_and_onset": "none, as they are those of the mean ε", "lowest_plasmon_eV": 10.82, "interband_onset_eV": null, "reflectance_percent": {"450 nm": 59, "550 nm": 56, "633 nm": 58, "650 nm": 59}, "permittivity_at_633_nm": {"ε1": -0.59, "ε2": 26}, "interband_ε2": {"0.5 eV": 70, "0.75 eV": 40, "1 eV": 37, "1.25 eV": 37, "1.5 eV": 31, "2 eV": 25, "3 eV": 22, "5 eV": 21}, "plasmonic_quality_−ε1/ε2_at_633_nm": 0.02, "colour_CIELAB": {"L*": 80, "a*": 2, "b*": -2, "C*": 3}, "sunlight_absorbed_by_an_opaque_piece_percent": 35, "daylight_through_a_10_nm_film_percent": 17, "width_of_hyperbolic_range_eV": 0.0, "absorption_of_a_small_sphere_in_water_um2_per_um3": {"400 to 700 nm": 10, "700 to 1350 nm": 4.0}, "mean_interband_ε2_from_800_to_2500_nm": 39}, "ground_state": {"method": "r²SCAN", "program": "dft", "energy_above_hull_meV_per_atom": 0, "magnetic_order": "none"}, "notes_on_the_results": {"notes": ["The free electrons' plasma energy is 6.90 eV (7.0 across c and 6.6 along c). The mean ε₁ first rises through zero at 2.01 eV, but with an ε₂ of 25 that is too damped to count as a plasmon. The lowest zero that is sharp, or has little loss, is the plasmon at 10.82 eV.", "Up to 8 eV, the mean ε₂ of the transitions between bands has a local peak of 24 at 4.4 eV. It is already over 1 at 0.3 eV, the lowest energy that is looked at, so no onset is given. A clear window, in which it stays under 1 just above the plasmon, is looked for only where the plasmon lies under 5 eV.", "The absorption of a small sphere of it in water has no strong, clear peak between 0.5 and 5 eV, but rises to 25 μm² per μm³ by 5 eV. The sphere's plasmon needs ε₁ near −3.5 and a small ε₂.", "From 3.29 eV to 3.42 eV, ε₁ is negative for one polarisation and positive for another, and that is the widest of several such stretches. But to count as hyperbolic it has to be larger in size than ε₂ in both, and no such range is 0.05 eV wide. Within that stretch it comes nearest at 3.37 eV, where ε is −0.75 + 17i across c and 0.81 + 18i along c."]}, "run_times": {"this_property": ["r²SCAN single point with independent-particle optics (3 atoms, 1,600 k-points, 30 empty bands, k·p interpolation between the k-points): 9.5 min on 4 vCPUs (AMD EPYC)."]}}